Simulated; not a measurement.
{"formula": "LiCeGe2", "space_group": "Pnma", "property": "plasma frequency and Fermi velocity", "method": {"name": "r²SCAN", "program": "The DFT code and BoltzTraP2 26.3.1", "known_error": "In our tests on 28 metals, its plasma frequencies missed the measured ones by 13% in the median and were mostly too high, most of all in the magnets Fe and FeSn, at 1.7 and 2.6 times the measured."}, "notes": ["BoltzTraP2 interpolated the bands from 750 irreducible k-points. The sums over the Fermi surface are at 300 K, without spin–orbit coupling. The plasma frequency is Drude's, unscreened. All electrons are taken to have one mean free path λ, which isn't calculated. Correlations that make electrons heavier are left out.", "These are the figures of the magnetic order that is given, and can change much with that order.", "Where Ce's 4f states lie at the Fermi level, their correlation can make the real velocity and plasma frequency far lower.", "The remaining notes are on the crystal's structure and ground state.", "r²SCAN leaves the 4f electron of trivalent Ce at the Fermi level, which can make an insulator a metal. A partly filled 4f shell has several states in r²SCAN, and a calculation can end in one that is up to 0.1 eV per atom above the lowest.", "r²SCAN can give a metal moments that are too large, or that the real one lacks, and can choose the wrong order."], "caution": "The crystal's structure or ground state is in some doubt; see the notes after the results.", "structure": {"cell": {"a": 7.874, "b": 3.974, "c": 10.73}, "sites": [["Li", "4c", 0.0087, 0.25, 0.1082], ["Ce", "4c", 0.3646, 0.25, 0.8671], ["Ge", "4c", 0.2757, 0.25, 0.5687], ["Ge", "4c", 0.3403, 0.25, 0.1858]], "relaxed_in": "r²SCAN", "starting_structure": "a measured one from the Crystallography Open Database"}, "values": {"plasma_frequency_eV": 1.73, "rms_fermi_velocity_1e5_m_per_s": 3.03, "resistivity_times_mean_free_path_1e-16_ohm_m2": 53.3, "lowest_plasma_frequency_eV": 1.33, "highest_plasma_frequency_eV": 2.3, "resistivity_times_mean_free_path_along_best_axis_1e-16_ohm_m2": 32.4, "resistivity_times_mean_free_path_along_worst_axis_1e-16_ohm_m2": 80.8, "spin_polarisation_of_current_percent": -25}, "ground_state": {"method": "r²SCAN", "program": "dft", "energy_above_hull_meV_per_atom": 0, "magnetic_order": "ferromagnetic", "kind_of_order_is_decided_in_this_method": false}, "notes_on_the_results": {"notes": ["The plasma frequency is 2.30 eV along b, 1.37 along c and 1.33 along a, with a root mean square of 1.73.", "The resistivity times λ is 32.4 × 10⁻¹⁶ Ω m² along b, 76.2 along c and 80.8 along a, with a harmonic mean of 53.3.", "The mean plasma frequency is 1.06 eV for the majority spin and 1.36 eV for the minority spin, which add in squares. In these sums the two spins have 0.12 and 0.14 states per eV and atom, with root-mean-square velocities of 2.74 and 3.26 × 10⁵ m/s. With one relaxation time, the current's spin polarisation is 25%, in favour of the minority spin.", "The remaining notes are on the crystal's structure and ground state.", "The magnetic order is undecided, since the lowest states are too close to rank with confidence."]}, "run_times": {"this_property": ["r²SCAN single point with band energies, 8 runs (16 atoms, 336 k-points, spin-polarised): from 2.2 min (bands at 120 k-points) to 4.0 min (bands at 320 k-points) on 16 vCPUs (AMD EPYC), summing to 25 min.", "BoltzTraP2, band interpolation and Boltzmann transport, 4 runs (16 atoms): from 6 s (19 bands, 50 irreducible k-points) to 13 s (20 bands, 750 irreducible k-points) on 4 vCPUs (Intel Xeon), summing to 32 s.", "Together these used 6.8 vCPU-hours."]}}